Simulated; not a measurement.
{"formula": "Pd9SnBi2", "space_group": "P4/mmm", "property": "optical response and colour of a metal", "method": {"name": "r²SCAN", "program": "dft", "known_error": "In our tests on 21 metals, its reflectance near 633 nm missed the measured one by 4 percentage points in the median, but by 19 to 28 in copper, TiN and AuAl₂, and in an earlier test by 38 in VN."}, "notes": ["The spectrum is that of independent particles, without local fields or spin–orbit coupling. The free electrons' damping isn't calculated, but taken as 0.1 eV. The transitions between bands are smeared by 0.1 eV, and their lifetimes, which would smooth peaks and dips, are left out.", "A reflectance is a flat surface's at normal incidence, and the colour is that of its mirror reflection in daylight. They and ε are means over polarisations. The film is free-standing and has that mean ε, and the sunlight is AM1.5G. The sphere is far smaller than the wavelength, and a value for a range is a mean over photon energy.", "The lowest plasmon is taken as the first energy at which ε₁ rises through zero with an ε₂ under 2, or under 5 if that zero is sharp. The strongest peak of energy loss can lie far higher. Over 8 eV ε₁ often grazes zero, so the plasmon can be many eV wide, and another zero could have counted. Its energy hasn't been tested against measurement."], "values": {"unscreened_plasma_energy_of_free_electrons_eV": 3.64, "least_unscreened_plasma_energy_over_polarisations_eV": 3.17, "polarisation_of_plasmon_and_onset": "across c", "lowest_plasmon_eV": 20.52, "interband_onset_eV": null, "reflectance_percent": {"450 nm": 65, "550 nm": 65, "633 nm": 67, "650 nm": 67}, "permittivity_at_633_nm": {"ε1": -8.7, "ε2": 35}, "interband_ε2": {"0.5 eV": 46, "0.75 eV": 25, "1 eV": 27, "1.25 eV": 35, "1.5 eV": 38, "2 eV": 33, "3 eV": 11, "5 eV": 7.1}, "plasmonic_quality_−ε1/ε2_at_633_nm": 0.25, "colour_CIELAB": {"L*": 85, "a*": 1, "b*": 1, "C*": 1}, "sunlight_absorbed_by_an_opaque_piece_percent": 38, "daylight_through_a_10_nm_film_percent": 15, "width_of_hyperbolic_range_eV": 0.0, "absorption_of_a_small_sphere_in_water_um2_per_um3": {"400 to 700 nm": 13, "700 to 1350 nm": 3.2}, "mean_interband_ε2_from_800_to_2500_nm": 31}, "structure": {"cell": {"a": 4.074, "c": 12.178}, "sites": [["Pd", "1a", 0, 0, 0], ["Pd", "2e", 0, 0.5, 0.5], ["Pd", "2g", 0, 0, 0.331], ["Pd", "4i", 0, 0.5, 0.1591], ["Sn", "1c", 0.5, 0.5, 0], ["Bi", "2h", 0.5, 0.5, 0.3297]], "relaxed_in": "r²SCAN", "starting_structure": "a calculated one from the Alexandria database"}, "ground_state": {"method": "r²SCAN", "program": "dft", "energy_above_hull_meV_per_atom": 17, "magnetic_order": "none"}, "notes_on_the_results": {"notes": ["The free electrons' plasma energy is 3.64 eV (3.9 across c and 3.2 along c). The plasmon is given for light polarised across c, where the crystal conducts best. That polarisation's ε₁ first rises through zero at 0.83 eV, but with an ε₂ of 28 that is too damped to count as a plasmon. The lowest zero that is sharp, or has little loss, is the plasmon at 20.52 eV.", "Up to 8 eV, the mean ε₂ of the transitions between bands has a local peak of 46 at 1.7 eV. For light polarised across c, the ε₂ of the transitions between bands is already over 1 at 0.3 eV, the lowest energy that is looked at, so no onset is given. A clear window, in which it stays under 1 just above the plasmon, is looked for only where the plasmon lies under 5 eV.", "The absorption of a small sphere of it in water has no strong, clear peak between 0.5 and 5 eV, but rises to 67 μm² per μm³ by 5 eV. The sphere's plasmon needs ε₁ near −3.5 and a small ε₂.", "From 0.73 eV to 0.82 eV, ε₁ is negative for one polarisation and positive for another. But to count as hyperbolic it has to be larger in size than ε₂ in both, and no such range is 0.05 eV wide. Within that stretch it comes nearest at 0.76 eV, where ε is −5.5 + 31i across c and 3.7 + 22i along c."]}, "run_times": {"this_property": ["r²SCAN single point with independent-particle optics (12 atoms, 288 k-points, 213 bands, k·p interpolation between the k-points): 3.2 min on 4 vCPUs (AMD EPYC)."]}}